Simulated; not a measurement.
{"formula": "BiInS3", "space_group": "P2_1/m", "property": "Seebeck coefficient against doping and temperature", "of": {"carriers": "electrons"}, "method": {"name": "Boltzmann equation at a constant relaxation time, on HSE06's bands with spin–orbit coupling, as our own script fitted them to its levels and r²SCAN's", "program": "The DFT code and BoltzTraP2 26.3.1", "known_error": "In our only tests with gaps over 1 eV in r²SCAN, on three oxides and TiCoSb, whose gaps reach 2.2 eV, it fell short of all 14 measured coefficients, typically by a third."}, "notes": ["BoltzTraP2 interpolated the bands from 509 k-points that symmetry leaves distinct, and misses further points near the edges by about 1 meV.", "Each mass is that of one parabolic band with as many electrons and the same conductivity or Seebeck coefficient.", "While one sign of carrier conducts, the coefficient depends on how the relaxation time changes with energy, and not on its length. The second set of values has scattering in proportion to the density of states, which in doped crystals missed measurements by more, nearly always falling short, and sometimes had the wrong sign.", "The highest power factor is sought among the dopings of 10¹⁷ to 10²¹ per cm³ that give the coefficient the carriers' own sign, and leave the Fermi level within 0.5 eV of the gap.", "Doping only moves the Fermi level in the static crystal's bands, which is crude at 10²¹ per cm³. Phonon drag and polarons are left out, and whether the crystal can be so doped or so heated isn't calculated.", "The remaining notes are on the crystal's structure and ground state.", "Without spin–orbit coupling, the gap in r²SCAN+rVV10 of a compound of Pb, Bi or Po can be far wider than the real one, as it is in PbTe and Bi₂Te₃.", "With spin–orbit coupling a gap in r²SCAN+rVV10 is usually too narrow, so it needn't be nearer the real one than the gap without."], "caution": "Some of these results are doubtful; see the notes after them.", "values": {"net_doping_per_cm3": [1e+18, 1e+19, 1e+20, 1e+21], "seebeck_coefficient_microvolt_per_K": {"300 K": [-393, -205, -74, -16], "600 K": [-500, -305, -140, -34], "900 K": [-566, -371, -190, -55]}, "seebeck_coefficient_with_scattering_by_density_of_states_microvolt_per_K": {"300 K": [-329, -146, -23, 2], "600 K": [-422, -229, -62, 10], "900 K": [-483, -286, -105, 5]}, "seebeck_coefficient_by_axis_microvolt_per_K": {"best conducting": {"300 K": [-395, -207, -77, -26], "600 K": [-505, -311, -147, -44], "900 K": [-575, -380, -200, -61]}, "second": {"300 K": [-394, -206, -74, 5], "600 K": [-497, -303, -133, -10], "900 K": [-556, -361, -176, -35]}, "third": {"300 K": [-379, -191, -57, 43], "600 K": [-474, -279, -110, 16], "900 K": [-533, -338, -156, -55]}}, "conductivity_over_relaxation_time_1e18_per_ohm_m_s": {"300 K": [0.069, 0.67, 5.3, 23], "600 K": [0.056, 0.55, 4.6, 21], "900 K": [0.044, 0.44, 3.8, 19]}, "conductivity_over_relaxation_time_by_axis_1e18_per_ohm_m_s": {"best conducting": {"300 K": [0.12, 1.2, 9.6, 50], "600 K": [0.1, 0.99, 8.6, 46], "900 K": [0.082, 0.81, 7.3, 42]}, "second": {"300 K": [0.063, 0.61, 5.0, 16], "600 K": [0.052, 0.51, 4.2, 15], "900 K": [0.04, 0.39, 3.4, 13]}, "third": {"300 K": [0.023, 0.22, 1.4, 2.4], "600 K": [0.016, 0.16, 1.1, 2.4], "900 K": [0.011, 0.11, 0.87, 2.6]}}, "undoped_seebeck_coefficient_microvolt_per_K": {"900 K": -214}, "undoped_seebeck_coefficient_with_scattering_by_density_of_states_microvolt_per_K": {"900 K": -711}, "undoped_seebeck_coefficient_by_axis_microvolt_per_K": {"best conducting": {"900 K": -388}, "second": {"900 K": -36}, "third": {"900 K": 91}}, "undoped_conductivity_over_relaxation_time_1e18_per_ohm_m_s": {"900 K": 0.002}, "undoped_conductivity_over_relaxation_time_by_axis_1e18_per_ohm_m_s": {"best conducting": {"900 K": 0.0033}, "second": {"900 K": 0.0021}, "third": {"900 K": 0.00067}}, "undoped_carriers_of_each_sign_per_cm3": {"900 K": 3e+16}, "fermi_level_above_the_conduction_band_bottom_eV": {"300 K": [-0.05, 0.02, 0.14, 0.39], "600 K": [-0.17, -0.05, 0.11, 0.38], "900 K": [-0.32, -0.14, 0.06, 0.36]}, "conductivity_mass_in_electron_masses": {"300 K": [0.41, 0.42, 0.53, 1.2], "600 K": [0.5, 0.51, 0.61, 1.3], "900 K": [0.64, 0.65, 0.74, 1.5]}, "seebeck_mass_in_electron_masses": {"300 K": [0.46, 0.47, 0.55, 0.54], "600 K": [0.52, 0.53, 0.59, 0.57], "900 K": [0.59, 0.59, 0.63, 0.62]}, "highest_power_factor_over_relaxation_time_1e10_W_per_m_K2_s": {"300 K": 3.2, "600 K": 9.1, "900 K": 14}, "doping_at_that_power_factor_per_cm3": {"300 K": 3e+19, "600 K": 1e+20, "900 K": 2e+20}, "seebeck_coefficient_at_that_power_factor_microvolt_per_K": {"300 K": -124, "600 K": -135, "900 K": -158}, "gap_of_these_bands_eV": 1.39}, "structure": {"cell": {"a": 6.535, "b": 3.887, "c": 9.791, "beta": 92.66}, "sites": [["Bi", "2e", 0.1092, 0.25, 0.3512], ["In", "2e", 0.7436, 0.25, 0.9946], ["S", "2e", 0.0713, 0.25, 0.851], ["S", "2e", 0.4269, 0.25, 0.1474], ["S", "2e", 0.748, 0.25, 0.4799]], "relaxed_in": "r²SCAN+rVV10", "starting_structure": "a calculated one from the Materials Project"}, "ground_state": {"method": "r²SCAN+rVV10", "program": "dft", "energy_above_hull_meV_per_atom": 29, "magnetic_order": "none"}, "notes_on_the_results": {"notes": ["The bands are r²SCAN's, corrected by a fit to HSE06's own levels at 44 k-points. Near the edges the fit misses a point that is left out of it by about 3 meV, on average.", "The bands have a gap of 1.39 eV, against a gap of 1.10 eV in r²SCAN with spin–orbit coupling.", "Within 0.3 eV of their bottom, the conduction bands have minima at the zone-boundary point k = (0, 0, 0.5) (one valley). Here k is in the reciprocal axes of the conventional cell. Valleys with a barrier of under 15 meV between them count as one.", "The undoped values hang on the gap, and the coefficient above all on the assumption that electrons and holes have the same relaxation time. At 900 K they hold only for a perfect crystal, since a real one's defects can outnumber so few carriers. At 300 and 600 K the gap is too wide for the sums to give them.", "The values without an axis are for grains of all orientations side by side. In so low a symmetry the axes are the conductivity's principal ones, which are found anew at each doping and temperature. It can conduct under 5% as well along the third as it does at best, so the coefficient there is of little use, and a few carriers of the other sign can set it.", "The remaining notes are on the crystal's structure and ground state.", "The crystal lies 29 meV per atom above another structure of this formula, one built by analogy with a form of InSbS₃, in space group Pnma."]}, "run_times": {"this_property": ["r²SCAN single point, 2 runs (10 atoms): 7 s (36 k-points) and 39 s (150 k-points) on 4 vCPUs.", "r²SCAN single point with band energies (10 atoms, 36 k-points, bands at 102 k-points): 7 s on 16 vCPUs (Intel Xeon).", "r²SCAN single point with band energies, 3 runs (10 atoms, 36 k-points): from 11 s (bands at 35 k-points) to 15 s (bands at 46 k-points) on 4 vCPUs (Intel Xeon), summing to 40 s.", "r²SCAN+SOC single point with band energies, 7 runs (10 atoms, 36 k-points): from 6 s (bands at 8 k-points) to 34 s (bands at 131 k-points) on 16 vCPUs (AMD EPYC), summing to 2.4 min.", "Gaussian-process model of a hybrid's correction to the bands, 3 runs: 1 to 2 s each on 4 vCPUs (AMD EPYC), summing to 5 s.", "HSE06+SOC single point with band energies, 2 runs (10 atoms, 18 k-points, light settings): 72 s (bands at 16 k-points) and 83 s (bands at 20 k-points) on 16 vCPUs (AMD EPYC).", "BoltzTraP2, band interpolation and Boltzmann transport (10 atoms, 10 bands, 509 irreducible k-points): 5 s on 4 vCPUs (AMD EPYC).", "BoltzTraP2, band interpolation and search for valleys (10 atoms, 10 bands, 509 irreducible k-points): 3 s on 4 vCPUs (AMD EPYC).", "Together these used 87 vCPU-minutes."]}}